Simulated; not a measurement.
{"formula": "Ba2Sr6MnTi7O22", "space_group": "Cmm2", "property": "Bader charges", "method": {"name": "r²SCAN+U (U = 1.7 eV on Mn and 1.4 eV on Ti), with Bader's analysis of the density", "program": "our DFT code", "known_error": "In our tests on over 100 crystals, our DFT code's and VASP's mean charges of an element differed by 0.01 e in the median, and by about 0.3 e at most, in perchlorates, where our DFT code's match a calculation with all the electrons."}, "notes": ["Sites are numbered by element in the order of the structure's list, and are given only where an element's atoms differ by 0.05 e or more.", "A Bader charge is not an oxidation state: in a salt it's usually smaller, and in an alloy it also counts how the atoms share the space.", "Our own script averages the atoms' charges, and gives any maximum of the density on a bond between two like atoms of a non-metal or metalloid to those atoms.", "The remaining notes are on the crystal's structure and ground state.", "In our tests on oxides, the gap in r²SCAN with a U missed measured ones by 0.5 eV on average, and was about as often too wide as too narrow.", "r²SCAN+U can choose the wrong magnetic order, or give one to a crystal that really has none."], "caution": "The crystal's structure or ground state is in some doubt; see the notes after the results.", "values": {"mean_charges_e": {"Ba": 1.54, "Sr": 1.61, "Mn": 1.23, "Ti": 2.24, "O": -1.35}, "charges_of_unlike_sites_e": {"Ti1": 1.46, "Ti2": 2.37, "Ti3": 2.37, "Ti4": 2.36, "Ti5": 2.38, "O1": -1.33, "O2": -1.33, "O3": -1.31, "O4": -1.33, "O5": -1.37, "O6": -1.35, "O7": -1.34, "O8": -1.37}, "mean_basin_volumes_Å3": {"Ba": 20.9, "Sr": 16.0, "Mn": 13.6, "Ti": 8.0, "O": 12.8}}, "structure": {"cell": {"a": 11.183, "b": 11.233, "c": 7.792}, "sites": [["Ba", "4d", 0.2477, 0, 0.0012], ["Sr", "4d", 0.2575, 0, 0.4948], ["Sr", "4e", 0, 0.2567, 0.4949], ["Sr", "4e", 0, 0.2559, 0.0043], ["Mn", "2a", 0, 0, 0.2778], ["Ti", "2a", 0, 0, 0.7297], ["Ti", "2b", 0, 0.5, 0.2492], ["Ti", "2b", 0, 0.5, 0.7473], ["Ti", "4c", 0.25, 0.25, 0.2523], ["Ti", "4c", 0.25, 0.25, 0.7459], ["O", "2b", 0, 0.5, 0.4978], ["O", "2b", 0, 0.5, 0.9968], ["O", "4c", 0.25, 0.25, 0.4996], ["O", "4c", 0.25, 0.25, 0.9926], ["O", "8f", 0.122, 0.1236, 0.7386], ["O", "8f", 0.1231, 0.3756, 0.2509], ["O", "8f", 0.1239, 0.3745, 0.7433], ["O", "8f", 0.127, 0.1304, 0.2507]], "relaxed_in": "r²SCAN+U (U = 1.7 eV on Mn and 1.4 eV on Ti)", "starting_structure": "a calculated one from the Materials Project"}, "ground_state": {"method": "r²SCAN+U", "program": "our DFT code", "energy_above_hull_meV_per_atom": 64, "magnetic_order": "antiferromagnetic"}, "notes_on_the_results": {"notes": ["The remaining notes are on the crystal's structure and ground state.", "The lowest calculated mixture of competing phases rests on the fitted energy of Mn, with which that metal's compounds are usually off by 0.1 eV for each of its atoms, and seldom by over 0.3. Alloys and other metal-rich compounds of Mn are left out in r²SCAN+U, and one of them might lower the mixture.", "In rougher runs, whose k-points may differ, another magnetic order lies only 1.7 meV per Mn above the one that is given, and has a gap in r²SCAN+U that is about 0.5 eV narrower."]}, "run_times": {"this_property": ["Our DFT code, r²SCAN+U single point with Bader charges (76 atoms, 48 k-points, spin-polarised): 6.3 min on 16 vCPUs (AMD EPYC)."]}}